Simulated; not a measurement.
{"formula": "LaYPt2", "space_group": "Amm2", "property": "relaxed structure and formation energy", "method": {"name": "r²SCAN", "program": "our DFT code", "known_error": "On alloys and other crystals with few anions or none in our tests, it missed measured formation enthalpies by 0.05 eV per atom and volumes by 1.5% on average. Its competing phases and elements may have used any of our builds. Put on one zero, their energies agreed within 0.13 meV per atom in nine of ten, but about one magnetic run in fifty ended in another state."}, "notes": ["A learned potential took the relaxation's first steps, and DFT finished it. No distortion of lower symmetry was looked for, except any that an order of spins or orbitals brings, so the crystal may be unstable against one.", "The values with spin–orbit coupling rest on a further run, with no atom moved. All the others leave it out. In our tests on six compounds, our DFT code and VASP differed by 0.01 eV per atom on average in the coupling's effect on the formation energy.", "The hull is built from a list of measured and predicted phases of these elements, in the same method. Most of those were relaxed by a learned potential and then loosely by DFT, which in a few left the potential's cell as it was.", "In our tests the cohesive energies of 22 transition metals missed by 0.4 eV per atom on average, and a compound carries its elements' errors in proportion.", "The states at the Fermi level are averaged over about 0.1 eV.", "A label such as Pt1 counts that element's sites, in the structure's order.", "The formation energy is relative to double hcp La, hcp Y (ferromagnetic in r²SCAN, unlike the real metal; the moments lower that metal by about 40 meV per Y atom) and fcc Pt.", "Our list of phases has no other structure of this formula, so none was compared."], "values": {"formation_energy_eV_per_atom": -1.291, "energy_above_hull_meV_per_atom": 21, "cohesive_energy_eV_per_atom": 6.14, "band_gap_eV": 0.0, "states_at_fermi_level_per_eV_per_atom": 0.64, "unenhanced_sommerfeld_coefficient_mJ_per_K2_per_mol_of_atoms": 1.5, "density_g_per_cm3": 10.83, "volume_Å3_per_atom": 23.68, "magnetic_order": "none", "formation_energy_with_spin_orbit_eV_per_atom": -1.255, "band_gap_with_spin_orbit_eV": 0.0, "states_at_fermi_level_with_spin_orbit_per_eV_per_atom": 0.64, "dimensions_of_bonding": 3, "is_polar": true, "nearest_neighbours_Å": {"La–Pt": 2.93, "Pt–Pt": 2.97, "Y–Pt": 3.0}, "neighbours": {"La": "7 Pt (1 at 2.93, 4 at 3.03 and 2 at 3.14 Å), 6 Y (2 at 3.72 and 4 at 3.85 Å) and 2 La at 3.87 Å", "Y": "7 Pt (1 at 3.00, 4 at 3.02 and 2 at 3.08 Å), 6 La (2 at 3.72 and 4 at 3.85 Å) and 2 Y at 3.87 Å", "Pt1": "3 La (1 at 2.93 and 2 at 3.14 Å), 2 Pt at 2.97 Å and 4 Y at 3.02 Å", "Pt2": "2 Pt at 2.97 Å, 3 Y (1 at 3.00 and 2 at 3.08 Å) and 4 La at 3.03 Å"}, "lowest_mixture_of_other_formulas": [{"formula": "LaPt", "space_group": "Cmcm", "share_of_atoms": 0.5, "formation_energy_eV_per_atom": -1.273, "structure_is_from": "the Materials Project"}, {"formula": "YPt", "space_group": "Pnma", "share_of_atoms": 0.5, "formation_energy_eV_per_atom": -1.351, "structure_is_from": "the Materials Project"}], "energy_above_that_mixture_meV_per_atom": 21}, "structure": {"cell": {"a": 4.532, "b": 3.87, "c": 10.802}, "sites": [["La", "2a", 0, 0, 0], ["Y", "2b", 0.5, 0, 0.2737], ["Pt", "2a", 0, 0, 0.7284], ["Pt", "2b", 0.5, 0, 0.5513]], "relaxed_in": "r²SCAN", "before_relaxation": {"source": "a calculated one from the Alexandria database", "space_group": "Amm2", "cell": {"a": 4.608, "b": 3.847, "c": 10.788}, "sites": [["La", "2a", 0, 0, 0], ["Y", "2b", 0.5, 0, 0.2735], ["Pt", "2a", 0, 0, 0.7282], ["Pt", "2b", 0.5, 0, 0.5504]]}}, "notes_on_the_results": {"notes": ["The relaxed crystal is itself among the listed phases, one built by analogy with a form of LaCePt₂.", "No lower state came from starting with parallel or opposed spins."]}, "run_times": {"relaxation_and_ground_state": ["The learned potential PET-MAD, first guess at the structure, which DFT may not use (4 atoms): 20 s on 4 vCPUs (AMD EPYC).", "Our DFT code, r²SCAN single point, 10 runs: from 8 s (4 atoms, 320 k-points, light settings) to 34 s (8 atoms, 192 k-points, spin-polarised, light settings) on 4 vCPUs (AMD EPYC), summing to 2.9 min.", "Our DFT code, r²SCAN relaxation (4 atoms, 420 k-points, 6 steps): 22 s on 4 vCPUs (AMD EPYC).", "Our DFT code, r²SCAN relaxation (4 atoms, 2,160 k-points, 5 steps): 25 s on 16 vCPUs (AMD EPYC).", "Our DFT code, r²SCAN single point with band energies (4 atoms, 480 k-points, bands at 369 k-points): 23 s on 4 vCPUs (AMD EPYC).", "Our DFT code, r²SCAN single point with density of states (4 atoms, 1,755 k-points): 36 s on 4 vCPUs (AMD EPYC).", "Our DFT code, r²SCAN+SOC single point with density of states (4 atoms, 1,755 k-points): 34 s on 16 vCPUs (AMD EPYC).", "Together these used 34 vCPU-minutes."]}}